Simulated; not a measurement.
{"film": "amorphous In–Zn oxide (In:Zn = 5:1)", "defect": "two H in an oxygen vacancy", "method": "Plane-wave PAW DFT in VASP 6.6.1, with the potentials In_d, Ga_d_GW, Zn, O and H, at 450 eV, in a periodic amorphous cell of about 72 metal atoms, made self-consistent at the one k-point (¼, ¼, ¼). Each run begins with a rough one in PBEsol, which in a charged cell gives a BRMIX warning, as it starts from neutral atoms. Every run is a single point at a structure that r²SCAN relaxed in our DFT code, in a cell that a learned potential had quenched. A defect's structure is a minimum from a search about one site. It needn't be the lowest there, nor its charge the stable one. The cell has one defect for about 100 O, and a uniform background cancels any charge. Its O are matched to the perfect film's by the least movement, which also names any vacant site, and a distance from the defect is from the nearest of that site and its H. r²SCAN and LAK are meta-GGAs, and HSE06 is a screened hybrid. A hyperfine coupling, as ESR or ENDOR sees it, is between the cell's one unpaired electron and a nucleus, with the atoms at rest, scalar relativity and no spin–orbit coupling. It has an isotropic (Fermi contact) part and a dipolar one, and its principal values include both. The core's polarisation is included for O, and left out for the metals. The nuclear g-factors are 5.586 for ¹H, −0.758 for ¹⁷O, 1.231 for ¹¹⁵In, 1.344 for ⁶⁹Ga and 0.350 for ⁶⁷Zn, from PySCF's table. An atom's spin is that within its own sphere, so the atoms' spins add up to less than one, and H's small sphere holds only about 37% of a neutral H atom's. The spread is the share of the atoms over which the spin lies, by the participation ratio of their spins' sizes. The pattern's standard deviation is that in field of all the ESR lines together, resolved splittings included, from the couplings of all the cell's In, Ga and H, taken as those isotopes, over all directions, at a g of 2 and in a much greater field. It isn't one line's width, and where one nucleus gives most of it, ESR may see separate lines. In, Ga and Zn count as bonded to O within 2.65, 2.35 and 2.5 Å, and to H within 2.45, 2.2 and 2.25, and H to O within 1.3.", "film's_making": "The film is modelled by 7 cubic, periodic and stoichiometric cells of 174 atoms, with no surface and no hydrogen of their own. A learned potential cooled each from a melt, at 30 K/ps from 1,900 to 700 K, at no pressure. Most compositions were cooled more slowly, but those like this one then tend to crystallise. 1 more of this film's cells was dropped for beginning to crystallise. r²SCAN relaxed the cells to zero pressure, though a cube keeps a shear stress of about 1 GPa, and aged them: it put a vacancy (neutral, and +2) or a proton at each O, or a hydride beside each metal atom, relaxed, undid that and relaxed again, and kept any form that was over 0.04 eV lower with no O–O or metal–metal bond. A wider search can still find lower ones. A sputtered or ALD film isn't made so, and its structure may differ.", "known_errors": "Such a form is almost never the stable one, and many sites have none. Of about 2,100, 99% lay over the mean of the two neighbouring charges in HSE06, and a neutral H atom by 1.7 to 3.2 eV. In eight small radicals in r²SCAN, each element's largest principal values were on average within 3% of those of PySCF with all electrons. In another, whose spin lies in a p orbital of O, r²SCAN's isotropic part there was 50% too large, and HSE06's 4%. At a Zn with spin in its d shell, the core's term that is left out can exceed the isotropic coupling. In six defects' cells in r²SCAN, four k-points moved the largest isotropic coupling by at most 3%, though in three the gap closed, so a larger cell, which wasn't tried, might not hold the electron so. LAK's and HSE06's values are at r²SCAN's structure, and would differ at their own. No second code has repeated a film.", "lab_check": "Against the largest principal values at ten nuclei, of interstitial Zn in ZnSe, H in CaF₂, muonium in MgO and the radicals ZnH, GaO and InO, HSE06's median miss was 5%, with eight within 30%, which passes our bars of 15% and three quarters. r²SCAN's was 5%, and LAK's 6%. But the only Ga and In among them, in GaO and InO, were 46 and 68% too small in HSE06, 30 and 44% in r²SCAN, and 10 and 12% in LAK. We found no measured coupling of a vacancy, or in a film.", "series": "Hyperfine couplings: pairs of H in oxygen vacancies in amorphous In–Zn oxide (In:Zn = 5:1)", "cell": {"name": "cell 1, site 151", "atoms_with_no_defect": "In60 Zn12 O102", "side_Å": 13.3, "film's_density_g/cm³": 6.63}, "charge": "+1", "hydrogen_is": "two H on metals", "metals_about_the_vacant_site_in_the_perfect_film": "In4Zn", "about_this_form": ["This form is a minimum in r²SCAN, but not in HSE06. Relaxing it in HSE06 in our DFT code led to another structure, with a move of 1.5 Å and a formation energy about 1.4 eV lower, whose highest electron lies in the conduction band. All values here, HSE06's included, are at r²SCAN's structure."], "electrons": "one fewer than O²⁻, OH⁻, H⁻ and H₂ need, as with a neutral H atom or a hole on O", "energy_over_the_mean_of_the_two_neighbouring_charges'_forms_in_HSE06_in_dft,_which_is_positive_if_this_form_is_never_the_stable_one_eV": 2.23, "spin's_spread": {"r²SCAN": 0.06, "LAK": 0.061, "HSE06": 0.051}, "atom_with_the_most_spin_in_its_sphere": {"r²SCAN": "H 173", "LAK": "H 173", "HSE06": "H 173"}, "nuclei,_which_are_any_H_and_the_atoms_with_the_most_spin_or_contact_density": [{"nucleus": "¹H of atom 173", "neighbours_(and_how_many_O_each_metal_has)": "Zn at 1.72 Å (3 O), In at 2.10 Å (5 O); nearest O at 2.60 and 2.63 Å; H at 1.74 Å", "spin_in_s,_p_and_d": {"r²SCAN": "0.157 0.001 0.000", "LAK": "0.158 0.001 0.000", "HSE06": "0.172 0.001 0.000"}, "isotropic_coupling_MHz": {"r²SCAN": 612, "LAK": 612, "HSE06": 660}, "principal_values_MHz": {"r²SCAN": [609, 611, 615], "LAK": [610, 611, 616], "HSE06": [657, 659, 663]}}, {"nucleus": "¹H of atom 174", "neighbours_(and_how_many_O_each_metal_has)": "Zn at 1.77 Å (3 O), In at 1.95 Å (5 O); nearest O at 2.74 and 2.82 Å; H at 1.74 Å", "spin_in_s,_p_and_d": {"r²SCAN": "0.103 0.001 0.000", "LAK": "0.105 0.001 0.000", "HSE06": "0.110 0.001 0.000"}, "isotropic_coupling_MHz": {"r²SCAN": 405, "LAK": 407, "HSE06": 423}, "principal_values_MHz": {"r²SCAN": [402, 403, 410], "LAK": [404, 406, 412], "HSE06": [420, 422, 429]}}, {"nucleus": "¹⁷O of atom 91", "neighbours_(and_how_many_O_each_metal_has)": "Zn at 1.97 Å (4 O), In at 2.15 Å (5 O), In at 2.19 Å (5 O), In at 2.34 Å (6 O)", "from_the_defect_Å": 2.63, "in_the_perfect_film": "Zn at 1.95 Å (4 O), In at 2.14 Å (6 O), In at 2.15 Å (5 O), In at 2.47 Å (6 O)", "moved_from_there_Å": 0.14, "spin_in_s,_p_and_d": {"r²SCAN": "0.002 0.056 0.000", "LAK": "0.002 0.057 0.000", "HSE06": "0.002 0.056 0.000"}, "isotropic_coupling_MHz": {"r²SCAN": -16.3, "HSE06": -15.8}, "principal_values_MHz": {"r²SCAN": [-5.5, -5.6, -37.9], "LAK": [-8.1, -8.3, -38.7], "HSE06": [-4.8, -5.0, -37.7]}}, {"nucleus": "¹⁷O of atom 169", "neighbours_(and_how_many_O_each_metal_has)": "Zn at 1.99 Å (4 O), In at 2.15 Å (6 O), In at 2.20 Å (5 O), In at 2.31 Å (6 O)", "from_the_defect_Å": 2.74, "in_the_perfect_film": "Zn at 1.98 Å (4 O), In at 2.14 Å (6 O), Zn at 2.17 Å (5 O), In at 2.17 Å (6 O)", "moved_from_there_Å": 0.58, "spin_in_s,_p_and_d": {"r²SCAN": "0.002 0.051 0.000", "LAK": "0.002 0.051 0.000", "HSE06": "0.002 0.047 0.000"}, "isotropic_coupling_MHz": {"r²SCAN": -12.7, "HSE06": -11.1}, "principal_values_MHz": {"r²SCAN": [-3.0, -3.1, -32.2], "LAK": [-5.5, -5.5, -32.9], "HSE06": [-1.9, -2.0, -29.5]}}, {"nucleus": "⁶⁷Zn of atom 68", "neighbours": "O at 1.94, 2.03 and 2.07 Å; H at 1.72 and 1.77 Å; nearest metal Zn at 2.82 Å", "from_the_defect_Å": 1.72, "in_the_perfect_film": "O at 1.98, 2.04, 2.05, 2.17 and 2.24 Å; nearest metal In at 2.99 Å", "moved_from_there_Å": 0.31, "spin_in_s,_p_and_d": {"r²SCAN": "-0.013 -0.006 0.070", "LAK": "-0.014 -0.009 0.076", "HSE06": "-0.013 -0.004 0.061"}, "isotropic_coupling_MHz": {"r²SCAN": -56.4, "LAK": -55.7, "HSE06": -57.4}, "principal_values_MHz": {"r²SCAN": [-42.5, -57.8, -68.9], "LAK": [-40.9, -57.3, -69.1], "HSE06": [-44.3, -58.7, -69.3]}}, {"nucleus": "¹¹⁵In of atom 59", "neighbours": "O at 2.01, 2.19, 2.19, 2.20 and 2.47 Å; H at 1.95 Å; nearest metal Zn at 2.96 Å", "from_the_defect_Å": 1.95, "in_the_perfect_film": "O at 2.07, 2.16, 2.17, 2.24, 2.27 and 2.42 Å; nearest metal Zn at 2.95 Å", "moved_from_there_Å": 0.18, "spin_in_s,_p_and_d": {"r²SCAN": "0.009 0.010 0.017", "LAK": "0.010 0.010 0.016", "HSE06": "0.010 0.013 0.016"}, "isotropic_coupling_MHz": {"r²SCAN": 264, "LAK": 238, "HSE06": 266}, "principal_values_MHz": {"r²SCAN": [241, 244, 308], "LAK": [214, 217, 282], "HSE06": [240, 242, 316]}}, {"nucleus": "¹¹⁵In of atom 49", "neighbours": "O at 2.10, 2.15, 2.16, 2.26 and 2.50 Å; H at 2.10 Å; nearest metal Zn at 3.22 Å", "from_the_defect_Å": 2.1, "in_the_perfect_film": "O at 2.14, 2.17, 2.20, 2.20, 2.30 and 2.43 Å; nearest metal Zn at 2.99 Å", "moved_from_there_Å": 0.42, "spin_in_s,_p_and_d": {"r²SCAN": "-0.005 0.005 0.014", "LAK": "-0.005 0.005 0.013", "HSE06": "-0.006 0.005 0.014"}, "isotropic_coupling_MHz": {"r²SCAN": -146, "LAK": -134, "HSE06": -167}, "principal_values_MHz": {"r²SCAN": [-115, -157, -164], "LAK": [-104, -146, -153], "HSE06": [-133, -182, -188]}}, {"nucleus": "¹¹⁵In of atom 53", "neighbours": "O at 2.04, 2.10, 2.17, 2.25, 2.25 and 2.34 Å; nearest metal Zn at 2.98 Å", "from_the_defect_Å": 3.95, "in_the_perfect_film": "O at 2.03, 2.10, 2.17, 2.20, 2.35 and 2.47 Å; nearest metal In at 3.24 Å", "moved_from_there_Å": 0.04, "spin_in_s,_p_and_d": {"r²SCAN": "-0.001 -0.001 0.000", "LAK": "-0.001 -0.001 0.000", "HSE06": "-0.001 -0.001 0.000"}, "isotropic_coupling_MHz": {"r²SCAN": -21.1, "LAK": -22.6, "HSE06": -20.2}, "principal_values_MHz": {"r²SCAN": [-20.6, -21.0, -21.7], "LAK": [-22.1, -22.5, -23.2], "HSE06": [-19.8, -20.1, -20.7]}}], "ESR_pattern's_standard_deviation_mT": {"whole": {"r²SCAN": 34.3, "LAK": 31.7, "HSE06": 35.8}, "without_the_nucleus_that_adds_most": {"r²SCAN": 20.7, "LAK": 20.0, "HSE06": 22.9}}, "run_times": ["r²SCAN single point with spin, and hyperfine couplings, in VASP (175 atoms): 2,317 s on 16 vCPUs (AMD EPYC).", "LAK single point with spin, and hyperfine couplings, in VASP (175 atoms): 1,272 s on 16 vCPUs (Intel Xeon).", "HSE06 single point with spin, and hyperfine couplings, in VASP (175 atoms): 2,889 s on 32 vCPUs (Intel Xeon)."]}